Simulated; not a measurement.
{"formula": "SrCu4AsP2", "space_group": "P4/mmm", "property": "optical response and colour of a metal", "method": {"name": "r²SCAN", "program": "dft", "known_error": "In our tests on 21 metals, its reflectance near 633 nm missed the measured one by 4 percentage points in the median, but by 19 to 28 in copper, TiN and AuAl₂, and in an earlier test by 38 in VN."}, "notes": ["The spectrum is that of independent particles, without local fields or spin–orbit coupling. The free electrons' damping isn't calculated, but taken as 0.1 eV. The transitions between bands are smeared by 0.1 eV, and their lifetimes, which would smooth peaks and dips, are left out.", "A reflectance is a flat surface's at normal incidence, and the colour is that of its mirror reflection in daylight. They and ε are means over polarisations. The film is free-standing and has that mean ε, and the sunlight is AM1.5G. The sphere is far smaller than the wavelength, and a value for a range is a mean over photon energy.", "r²SCAN puts the filled d bands of Cu too high, so any transitions from them begin too low, in a true metal by some tenths of an eV.", "The lowest plasmon is taken as the first energy at which ε₁ rises through zero with an ε₂ under 2, or under 5 if that zero is sharp. The strongest peak of energy loss can lie far higher. Over 8 eV ε₁ often grazes zero, so the plasmon can be many eV wide, and another zero could have counted. Its energy hasn't been tested against measurement."], "values": {"unscreened_plasma_energy_of_free_electrons_eV": 4.07, "least_unscreened_plasma_energy_over_polarisations_eV": 3.94, "polarisation_of_plasmon_and_onset": "none, as they are those of the mean ε", "lowest_plasmon_eV": 15.93, "interband_onset_eV": null, "reflectance_percent": {"450 nm": 42, "550 nm": 35, "633 nm": 33, "650 nm": 33}, "permittivity_at_633_nm": {"ε1": 6.6, "ε2": 8.8}, "interband_ε2": {"0.5 eV": 19, "0.75 eV": 10, "1 eV": 8.5, "1.25 eV": 7.5, "1.5 eV": 6.3, "2 eV": 8.5, "3 eV": 14, "5 eV": 8.7}, "colour_CIELAB": {"L*": 66, "a*": 0, "b*": -8, "C*": 8}, "sunlight_absorbed_by_an_opaque_piece_percent": 56, "daylight_through_a_10_nm_film_percent": 40, "width_of_hyperbolic_range_eV": 0.0, "absorption_of_a_small_sphere_in_water_um2_per_um3": {"400 to 700 nm": 11, "700 to 1350 nm": 11}, "mean_interband_ε2_from_800_to_2500_nm": 9.0}, "structure": {"cell": {"a": 4.116, "c": 7.545}, "sites": [["Sr", "1a", 0, 0, 0], ["Cu", "4i", 0, 0.5, 0.3162], ["As", "1b", 0, 0, 0.5], ["P", "2h", 0.5, 0.5, 0.1553]], "relaxed_in": "r²SCAN", "starting_structure": "a calculated one from the Alexandria database"}, "ground_state": {"method": "r²SCAN", "program": "dft", "energy_above_hull_meV_per_atom": 29, "magnetic_order": "none"}, "notes_on_the_results": {"notes": ["The free electrons' plasma energy is 4.07 eV (3.9 across c and 4.3 along c). The mean ε₁ first rises through zero at 1.32 eV, but with an ε₂ of 7.4 that is too damped to count as a plasmon. The lowest zero that is sharp, or has little loss, is the plasmon at 15.93 eV.", "Up to 8 eV, the mean ε₂ of the transitions between bands has local peaks of 14 at 3.0 eV and 8.0 at 6.6 eV. It is already over 1 at 0.3 eV, the lowest energy that is looked at, so no onset is given. A clear window, in which it stays under 1 just above the plasmon, is looked for only where the plasmon lies under 5 eV.", "At 633 nm, by axis, ε is 6.0 + 6.3i across c and 7.8 + 14i along c. Depending on the polarisation, it reflects 28% across c and 42% along c, a contrast of 13 points by the unrounded values.", "Between 0.5 and 5 eV, a small sphere of it in water absorbs with its most prominent peak at 1.30 eV, where its cross-section for each volume is 16 μm² per μm³ and ε is −1.5 + 6.8i for the polarisation that absorbs most. By 5 eV that cross-section has risen further, to 57. The sphere's plasmon needs ε₁ near −3.5 and a small ε₂.", "From 5.52 eV to 5.95 eV, ε₁ is negative for one polarisation and positive for another, and that is the widest of several such stretches. But to count as hyperbolic it has to be larger in size than ε₂ in both, and no such range is 0.05 eV wide. Within that stretch it comes nearest at 5.76 eV, where ε is −0.52 + 6.5i across c and 1.5 + 5.7i along c."]}, "run_times": {"this_property": ["r²SCAN single point with independent-particle optics (8 atoms, 486 k-points, 100 bands, k·p interpolation between the k-points): 60 s on 4 vCPUs (AMD EPYC)."]}}